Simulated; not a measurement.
{"material": "amorphous Ta₄₅Nb₃₁Hf₁₈Al₆ oxide", "family": "amorphous high-κ oxides", "design": {"base": "Ta", "second": "Al", "second_percent": 6, "third": "Nb", "third_percent": 31, "fourth": "Hf", "fourth_percent": 18, "nitrogen": 0}, "nominal_atomic_percent": {"Al": 1.79, "Hf": 5.37, "Nb": 9.25, "O": 70.15, "Ta": 13.43}, "method": "One cell of this glass, which learned potentials quenched from the melt and DFT then relaxed. One cell's values scatter about the glass's. Springs kept the hot anions from pairing. So fast a quench leaves more disorder than a real glass has, and the composition may really crystallise or unmix. VASP then calculated the cells in r²SCAN+rVV10 at one k-point, without spin. A cell counts as relaxed if no force is over 0.15 eV/Å. A learned potential proposes how the ions follow a strain or a field, and directions in which it slides are pinned. That can leave one cell's modulus a fifth too high. The moduli are Voigt's averages, an upper bound. Neighbours are counted within 1.32 times the cation's usual distance to its three nearest anions, and their means are over the cations. The mean bond length averages each kind of bond's median. The formation energy is from the elements' crystals and molecules, whose runs had their own cutoff and k-meshes, with no correction. The electrons' responses are plain r²SCAN's. The spectrum is of independent electrons on a finer mesh, with the empty bands raised by HSE06's shift. Tauc's line is fitted where α is 30,000 to 200,000 per cm, and no gap is given where it ends well below the cells' lowest transitions. The index is at 633 nm, from ε∞ in a finite field, with that spectrum's dispersion.", "check_against_measurements": {"summary": "Against measurements on dense films and bulk glasses of oxides and oxynitrides, this method's mean error, and its root-mean-square error in a change, were: density 1% low and 5% (45 cases); Young's modulus 18% low and 21% (29 cases); index 1% high and 3% (34 cases); dielectric constant κ 3% low and 37% (76 cases); Tauc gap 13% low and 23% (31 cases, and 1 with no value). Over amorphous materials of all sorts, they were 1% high and 2% for 50 bond lengths, and 1% high and 13% for 53 coordination numbers. No formation energy or thermal conductivity was compared.", "properties": {"density": {"bar": "met", "least_change_taken_as_resolved": "12%"}, "Young's modulus": {"bar": "missed, with an error in a change of 21% (23% among films), against a bar of 11% and 64% for predicting no change", "least_change_taken_as_resolved": "26%"}, "refractive index": {"bar": "missed, with an error in a change of 4.1% among films, against a bar of 3.5% and 19% for predicting no change", "least_change_taken_as_resolved": "7%"}, "dielectric constant κ": {"bar": "missed, with an error in a change of 37% (45% among films), against a bar of 15% and 90% for predicting no change", "least_change_taken_as_resolved": "57%"}, "Tauc gap": {"bar": "missed, with an error in a change of 23%, against a bar of 9% and 39% for predicting no change", "least_change_taken_as_resolved": "26%"}, "mean bond length": {"bar": "missed, with an error in a change of 2.7% among films, against a bar of 2% and 22% for predicting no change", "least_change_taken_as_resolved": "4%"}, "mean coordination number": {"bar": "missed, with an error in a change of 13% (15% among films), against a bar of 10% and 69% for predicting no change", "least_change_taken_as_resolved": "17%"}}}, "atoms_in_the_cell": {"Al": 2, "Hf": 5, "Nb": 9, "O": 68, "Ta": 13}, "density_g_per_cm3": 6.388, "youngs_modulus_gpa": 88.36, "mean_coordination": 5.552, "mean_bond_length_angstrom": 1.968, "formation_energy_ev_per_atom": -3.079, "static_dielectric_constant": 18.992, "refractive_index": 2.09, "tauc_gap_ev": 4.431, "bulk_modulus_gpa": 65.798, "shear_modulus_gpa": 34.619, "electronic_dielectric_constant": 4.182, "hse06_gap_between_levels_at_gamma_ev": 4.573, "failures": [], "structure_from_the_learned_potential": {"cubic_cell_side_angstrom": 11.114, "positions_angstrom": {"Al": [[2.218, 9.996, 10.239], [2.265, 1.498, 10.832]], "Hf": [[7.092, 8.981, 10.781], [4.583, 5.224, 7.32], [9.486, 8.044, 2.154], [3.143, 9.044, 2.312], [3.724, 6.496, 10.991]], "Nb": [[10.309, 10.664, 9.898], [10.841, 6.729, 7.421], [7.838, 9.759, 4.847], [8.019, 4.581, 9.156], [3.021, 2.854, 2.261], [4.605, 3.331, 9.948], [7.662, 7.243, 7.363], [0.71, 7.353, 10.723], [4.958, 9.487, 8.317]], "O": [[0.572, 9.136, 9.892], [4.822, 9.773, 1.659], [6.988, 4.441, 2.343], [5.925, 10.124, 4.571], [1.005, 1.766, 7.084], [8.052, 10.985, 3.364], [8.942, 6.201, 8.724], [9.062, 3.582, 10.407], [9.0, 10.7, 5.922], [8.288, 5.855, 5.97], [10.101, 4.511, 1.862], [7.802, 5.533, 0.249], [10.537, 0.992, 2.668], [2.712, 4.334, 6.871], [5.548, 4.256, 5.661], [4.888, 5.104, 0.739], [4.269, 4.154, 3.282], [3.21, 9.828, 8.801], [4.213, 7.66, 7.615], [7.611, 7.829, 1.415], [7.014, 8.366, 6.066], [3.317, 9.783, 6.088], [10.486, 4.473, 4.456], [10.688, 5.023, 6.88], [5.559, 7.458, 0.044], [3.948, 5.356, 9.34], [8.89, 9.414, 10.018], [11.064, 6.969, 2.892], [5.56, 10.132, 10.052], [6.378, 4.004, 9.88], [2.79, 2.207, 9.224], [9.52, 8.005, 7.117], [6.506, 5.77, 7.902], [4.646, 1.603, 1.918], [3.354, 0.053, 11.108], [1.265, 7.55, 6.516], [3.366, 6.963, 2.002], [8.796, 8.434, 3.997], [1.066, 0.329, 10.222], [5.379, 1.709, 10.44], [5.539, 1.692, 4.441], [5.432, 10.71, 7.087], [5.673, 6.516, 3.16], [3.212, 8.069, 4.14], [3.629, 1.432, 6.208], [8.372, 3.668, 7.605], [1.36, 9.938, 2.27], [3.199, 3.037, 0.257], [10.213, 0.147, 8.159], [2.009, 5.619, 4.152], [10.231, 7.172, 0.421], [0.617, 6.545, 9.034], [7.882, 3.429, 4.564], [3.288, 10.801, 3.707], [8.125, 2.183, 1.659], [1.766, 1.47, 1.475], [4.68, 3.251, 8.031], [2.561, 8.453, 0.115], [1.795, 5.968, 0.147], [9.589, 0.799, 11.018], [4.133, 6.363, 5.577], [9.774, 9.807, 1.473], [0.548, 0.044, 4.943], [1.702, 4.181, 2.103], [6.734, 8.355, 8.746], [2.221, 2.068, 3.784], [7.137, 10.798, 0.778], [9.789, 2.271, 5.897]], "Ta": [[6.05, 3.438, 4.141], [3.814, 6.085, 3.659], [9.112, 4.184, 5.812], [1.192, 0.494, 3.151], [6.362, 6.17, 1.399], [10.606, 0.751, 6.36], [8.549, 3.932, 1.122], [4.493, 0.077, 5.127], [5.197, 0.287, 0.682], [0.431, 5.2, 3.144], [2.699, 2.545, 7.349], [8.906, 0.426, 1.783], [3.041, 7.989, 6.084]]}}, "structure_relaxed_by_dft": {"cubic_cell_side_angstrom": 11.073, "positions_angstrom": {"Al": [[2.184, 9.957, 10.22], [2.241, 1.496, 10.808]], "Hf": [[7.034, 8.942, 10.717], [4.572, 5.21, 7.302], [9.468, 8.041, 2.121], [3.132, 9.019, 2.312], [3.688, 6.471, 10.952]], "Nb": [[10.244, 10.611, 9.871], [10.778, 6.676, 7.427], [7.817, 9.689, 4.813], [7.991, 4.54, 9.104], [3.027, 2.831, 2.282], [4.574, 3.322, 9.925], [7.639, 7.22, 7.344], [0.667, 7.31, 10.724], [4.904, 9.473, 8.252]], "O": [[0.547, 9.087, 9.882], [4.829, 9.708, 1.65], [6.948, 4.424, 2.306], [5.903, 10.07, 4.522], [0.997, 1.764, 7.069], [8.011, 10.868, 3.294], [8.918, 6.181, 8.706], [9.067, 3.574, 10.361], [8.942, 10.69, 5.87], [8.244, 5.844, 5.966], [10.077, 4.516, 1.861], [7.761, 5.516, 0.236], [10.489, 0.977, 2.672], [2.7, 4.356, 6.842], [5.546, 4.262, 5.63], [4.853, 5.078, 0.731], [4.263, 4.148, 3.273], [3.167, 9.831, 8.768], [4.164, 7.611, 7.64], [7.575, 7.815, 1.402], [6.969, 8.327, 6.037], [3.345, 9.738, 6.115], [10.438, 4.639, 4.446], [10.648, 4.949, 6.919], [5.526, 7.421, 0.017], [3.91, 5.317, 9.316], [8.824, 9.363, 9.941], [0.066, 7.027, 2.754], [5.503, 10.098, 9.996], [6.365, 3.962, 9.864], [2.778, 2.2, 9.203], [9.475, 7.988, 7.113], [6.488, 5.735, 7.918], [4.663, 1.606, 1.926], [3.328, 0.045, 0.021], [1.223, 7.512, 6.51], [3.413, 6.956, 1.997], [8.809, 8.358, 3.988], [1.036, 0.326, 10.217], [5.347, 1.698, 10.4], [5.538, 1.685, 4.452], [5.443, 10.715, 7.038], [5.711, 6.469, 3.187], [3.204, 8.037, 4.137], [3.608, 1.436, 6.186], [8.322, 3.624, 7.557], [1.327, 9.885, 2.254], [3.178, 3.021, 0.274], [10.188, 0.118, 8.12], [2.037, 5.6, 4.129], [10.105, 7.107, 0.375], [0.637, 6.52, 9.02], [7.883, 3.434, 4.509], [3.261, 10.735, 3.707], [8.082, 2.177, 1.67], [1.77, 1.447, 1.498], [4.667, 3.239, 7.994], [2.541, 8.414, 0.123], [1.759, 5.936, 0.212], [9.513, 0.825, 10.946], [4.144, 6.372, 5.584], [9.776, 9.778, 1.375], [0.554, 11.072, 4.948], [1.7, 4.144, 2.107], [6.661, 8.334, 8.698], [2.231, 2.047, 3.803], [7.116, 10.761, 0.733], [9.805, 2.294, 5.801]], "Ta": [[6.045, 3.433, 4.105], [3.846, 6.089, 3.669], [9.097, 4.176, 5.78], [1.193, 0.469, 3.16], [6.34, 6.163, 1.387], [10.567, 0.749, 6.333], [8.532, 3.918, 1.105], [4.503, 0.08, 5.123], [5.184, 0.275, 0.678], [0.464, 5.24, 3.095], [2.689, 2.558, 7.325], [8.879, 0.429, 1.754], [3.004, 7.949, 6.086]]}}, "run_times": ["melt and quench on the learned potential PET-MAD-S 1.6 (with VASP's single points, to correct its pressure), 6 runs (97 to 101 atoms): 6,293 to 7,910 s each on 4 vCPUs (AMD EPYC).", "r²SCAN+rVV10 relaxation in VASP, 6 runs (97 to 101 atoms): 368 to 1,012 s each on 16 vCPUs (AMD EPYC, Intel Xeon).", "r²SCAN response to a field in VASP, 4 runs (97 to 101 atoms): 1,106 to 3,997 s each on 16 vCPUs (AMD EPYC, Intel Xeon).", "r²SCAN+rVV10 force constants in VASP, 4 runs (97 to 101 atoms): 606 to 1,126 s each on 16 vCPUs (AMD EPYC).", "r²SCAN+rVV10 elastic constants in VASP, 6 runs (97 to 101 atoms): 772 to 1,915 s each on 16 vCPUs (AMD EPYC, Intel Xeon).", "HSE06 levels in VASP, 4 runs (97 to 101 atoms): 238 to 292 s each on 16 vCPUs (AMD EPYC, Intel Xeon).", "r²SCAN optical spectrum in VASP, 4 runs (97 to 101 atoms): 566 to 871 s each on 16 vCPUs (AMD EPYC, Intel Xeon)."]}